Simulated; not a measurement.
{"material": "amorphous SiO₂/largely crystalline HfO₂ with an oxide layer of 50% Gd and 50% Yb", "family": "dipole layers between amorphous silica and largely crystalline hafnia", "design": {"dopant": "Gd", "codopant": "Yb", "share": 50}, "added_cations_1e14_per_cm2": {"Gd": 3.63, "Yb": 3.63}, "method": "Learned potentials made this structure. NEP89 quenched the two films, and PET-MAD relaxed them, and then, with every mass set to 25 u, melted the middle of the stack at 5000 K, held it at 3200 K for 4.5 ps, cooled it to 1400 K in 9 ps and then to 100 K, and relaxed it. r²SCAN in VASP at 420 eV (PAW, Γ point, dipole correction) then relaxed it for up to 12 steps, towards 0.12 eV/Å. Atoms tagged 0 stayed where the potentials put them, and those tagged 2 moved as one body. A threshold shift is the vacuum step of a blank, which is the same stack with a layer of HfO₂, less this stack's. The learned potential is poor for open 4f shells, so it melted Y in place of Gd, and only the DFT relaxation tells the two apart. There Gd is trivalent, with its 4f electrons held in the core, so their levels are left out of the gap. The learned potential is poor for open 4f shells, so it melted Lu in place of Yb, and only the DFT relaxation tells the two apart. There Yb is trivalent, with its 4f electrons held in the core, so their levels are left out of the gap. Our DFT code has no PAW file of Eu, Gd or Yb with 4f in the core, so VASP calculated these cells. The undoped ones are our DFT code's.", "check_against_measurements": "This method missed its check: for six elements, differences between mean shifts were 0.32 V off, where 0.25 was allowed and predicting no change gives 0.44. That supports a large change's direction, and not its size. The other quantities are unchecked. Measured with Gd alone, in other stacks: about −0.35 V from a cap of unknown dose, though +0.11 V without the gate's silicon overlayer (Caraveo-Frescas et al., Applied Physics Letters, 2012). No measured shift was compared for Yb.", "limits": "There is no silicon channel, gate metal or fixed charge, and the layer was put at the interface by hand. The potentials have no explicit long-range electrostatics. PET-MAD's energies favour large dipoles more than r²SCAN's do, so it probably exaggerates differences between layers. The slab's free faces can set its gap. The melt's height is fixed by an assumed volume for each oxide, which the added thickness mostly repeats.", "note": "This is one small glass. Its step scatters from glass to glass by 0.6 to 1.2 V, depending on the layer, so only the mean of many is a prediction. A state's shares are of its weight inside VASP's PAW spheres, and another division would give other shares.", "zero_of_the_shifts": "The blank only adds HfO₂ to HfO₂, which should shift nothing, yet its vacuum step lies 0.26 ± 0.05 V from that of the stack with no layer, for an unknown cause. So the zero of these shifts is unsure by about that much, and those from the blank were mostly more negative than the measured ones.", "threshold_shift_of_all_cells_V": {"mean": -0.424, "standard_error": 0.083, "cells": 128, "mean_from_the_stack_with_no_layer": -0.159}, "r2SCAN": {"vacuum_step_hafnia_less_silica_eV": -1.202, "slab_gap_eV": 4.591, "highest_filled_state_shares": {"Si": 0.0, "O": 0.95, "Hf": 0.05, "Gd": 0.0, "Yb": 0.0}, "lowest_empty_state_shares": {"Si": 0.0, "O": 0.16, "Hf": 0.81, "Gd": 0.03, "Yb": 0.01}, "threshold_shift_V": -0.715, "largest_force_left_eV_per_angstrom": 0.369, "dopants": {"Gd": {"effective_coordination_number": 4.9, "oxygen_bond_angstrom": 2.285, "share_of_its_oxygens_on_Si": 0.53, "share_of_its_oxygens_on_Hf": 0.41}, "Yb": {"effective_coordination_number": 4.54, "oxygen_bond_angstrom": 2.14, "share_of_its_oxygens_on_Si": 0.44, "share_of_its_oxygens_on_Hf": 0.61}}, "Si_O_Si_bridges": 40, "oxygens_on_one_Si": 16, "O_O_bonds": 0}, "structure_from_the_learned_potentials": {"cell_angstrom": [10.5, 10.5, 29.0], "elements": "Si Si O O Si O Si O O O O O Si O O O Si O O O O Si O O Si O O O O O Si O O O O O O Si O O Si O O O Si O O O O O O Si O Si O O O Si O Si Si O Si Si Si Si Si O Si O Si O O O O Hf O Hf O O Hf O O Hf Hf Hf O Hf Hf O Hf O O O O O O O O Hf Hf O O O Hf Hf O Hf O O O O O Hf O O Hf Hf O O O Hf O O O O O Hf O O O Hf Hf O O O O Hf Hf Hf O O O O Gd Yb Gd O O O O O O O O Yb O Yb Gd O O Yb Gd O", "tags": "11101100101010010100111100111001100011101110011100100000011110100000011022212222111112112111122221212221221222112112221111211121112221221121212111111111111111111111", "positions_angstrom": [[9.28, 5.596, 16.482], [7.144, 3.526, 16.079], [8.918, 7.268, 10.19], [8.092, 8.083, 7.693], [0.282, 3.018, 8.984], [7.55, 2.715, 14.734], [3.524, 4.917, 7.718], [3.116, 3.634, 6.774], [1.547, 10.271, 9.979], [4.098, 6.416, 5.227], [5.099, 3.315, 11.282], [0.769, 2.7, 5.798], [1.368, 9.866, 13.591], [2.774, 8.664, 6.197], [2.64, 6.227, 7.36], [7.641, 1.619, 9.672], [5.498, 5.743, 5.859], [8.285, 4.833, 11.394], [1.29, 6.825, 5.271], [4.812, 10.078, 5.791], [4.141, 9.798, 10.803], [5.298, 6.624, 12.138], [0.445, 4.456, 9.632], [3.166, 1.689, 10.297], [6.309, 0.128, 5.985], [5.06, 5.32, 7.365], [10.474, 4.504, 16.237], [3.661, 6.596, 11.949], [3.574, 4.263, 9.244], [6.863, 2.955, 7.428], [2.055, 2.389, 6.754], [5.123, 2.076, 8.962], [2.036, 8.516, 12.914], [10.346, 6.828, 7.612], [1.585, 2.335, 8.312], [8.13, 5.674, 8.706], [9.375, 10.392, 10.738], [7.956, 0.685, 10.976], [8.09, 1.695, 12.26], [6.619, 6.899, 5.803], [0.382, 0.514, 10.842], [0.087, 2.092, 10.376], [5.591, 8.192, 12.532], [3.594, 10.123, 8.226], [2.75, 7.057, 5.966], [5.57, 3.925, 16.15], [6.269, 6.32, 10.814], [6.735, 10.144, 11.157], [6.418, 1.572, 5.226], [9.166, 7.465, 5.371], [7.938, 4.972, 15.868], [3.431, 10.082, 6.619], [10.021, 4.987, 5.86], [7.791, 7.989, 6.086], [2.642, 0.963, 6.256], [6.151, 4.342, 5.252], [6.517, 0.387, 7.57], [2.36, 6.91, 12.914], [10.43, 9.409, 14.208], [3.163, 0.117, 9.768], [4.216, 2.926, 9.991], [9.66, 3.036, 7.781], [7.805, 5.989, 10.317], [9.029, 7.041, 8.532], [10.364, 6.546, 6.001], [6.956, 3.012, 5.795], [6.589, 1.735, 8.455], [8.534, 3.008, 5.398], [9.867, 3.431, 6.206], [5.677, 5.56, 13.326], [5.344, 9.743, 11.927], [7.341, 9.453, 5.532], [5.95, 7.461, 23.768], [8.343, 9.21, 21.761], [3.143, 0.46, 23.716], [5.498, 4.044, 18.404], [5.621, 2.211, 21.957], [9.76, 0.457, 22.246], [5.95, 0.462, 23.768], [3.093, 9.212, 21.759], [9.342, 9.232, 15.871], [7.738, 9.822, 15.034], [1.755, 3.867, 19.868], [2.913, 2.186, 19.636], [0.366, 3.944, 18.432], [7.094, 9.21, 23.346], [1.381, 9.293, 18.045], [8.188, 2.315, 19.617], [4.508, 7.461, 22.242], [1.754, 7.482, 19.956], [2.729, 9.24, 19.658], [10.075, 0.582, 16.228], [9.66, 7.13, 16.132], [5.621, 5.71, 21.956], [3.092, 2.212, 21.759], [0.701, 0.458, 23.772], [3.092, 5.714, 21.759], [0.012, 3.263, 13.459], [8.391, 3.962, 23.72], [7.985, 5.782, 19.722], [1.846, 5.708, 23.346], [5.95, 3.962, 23.77], [0.371, 9.21, 21.958], [4.267, 7.333, 20.02], [7.095, 5.71, 23.347], [1.846, 2.209, 23.346], [0.815, 0.453, 12.418], [7.095, 2.21, 23.347], [0.7, 3.959, 23.774], [3.141, 3.961, 23.715], [6.652, 9.192, 17.974], [4.13, 5.626, 17.923], [8.342, 2.212, 21.762], [5.462, 7.487, 18.273], [1.685, 0.556, 19.823], [3.142, 7.461, 23.718], [9.758, 7.458, 22.247], [4.509, 3.962, 22.242], [4.228, 0.459, 20.078], [9.531, 4.039, 20.104], [9.649, 2.294, 18.261], [2.86, 5.741, 19.618], [0.37, 5.709, 21.96], [4.986, 0.492, 16.296], [6.92, 7.554, 19.852], [9.409, 7.47, 20.082], [0.37, 2.209, 21.962], [5.349, 0.286, 18.286], [4.252, 4.009, 20.068], [4.358, 2.225, 18.143], [0.702, 7.459, 23.771], [1.847, 9.208, 23.346], [9.758, 3.958, 22.247], [6.623, 5.758, 18.171], [8.391, 7.461, 23.721], [8.392, 0.459, 23.719], [9.474, 0.42, 20.042], [8.04, 9.268, 19.592], [4.51, 0.462, 22.244], [0.219, 0.505, 18.294], [5.62, 9.212, 21.956], [1.666, 2.171, 17.799], [8.342, 5.713, 21.762], [6.937, 3.928, 19.904], [9.389, 1.508, 14.169], [1.28, 4.623, 14.571], [3.129, 1.706, 16.006], [2.239, 0.225, 14.622], [2.658, 6.421, 14.446], [1.129, 5.86, 12.568], [1.429, 5.691, 18.144], [6.973, 0.669, 19.512], [2.965, 3.681, 15.196], [5.13, 0.047, 13.281], [4.116, 9.173, 18.218], [10.402, 4.392, 11.617], [7.215, 2.87, 17.587], [0.274, 7.481, 18.446], [4.442, 5.662, 15.474], [5.279, 7.566, 16.136], [9.296, 5.575, 18.127], [5.68, 9.464, 15.052], [6.709, 3.57, 12.59], [9.328, 9.261, 18.0]]}, "structure_after_r2SCAN": {"cell_angstrom": [10.5, 10.5, 29.0], "elements": "Si Si O O Si O Si O O O O O Si O O O Si O O O O Si O O Si O O O O O Si O O O O O O Si O O Si O O O Si O O O O O O Si O Si O O O Si O Si Si O Si Si Si Si Si O Si O Si O O O O Hf O Hf O O Hf O O Hf Hf Hf O Hf Hf O Hf O O O O O O O O Hf Hf O O O Hf Hf O Hf O O O O O Hf O O Hf Hf O O O Hf O O O O O Hf O O O Hf Hf O O O O Hf Hf Hf O O O O Gd Yb Gd O O O O O O O O Yb O Yb Gd O O Yb Gd O", "tags": "11101100101010010100111100111001100011101110011100100000011110100000011022212222111112112111122221212221221222112112221111211121112221221121212111111111111111111111", "positions_angstrom": [[9.367, 5.919, 16.135], [7.257, 3.809, 15.795], [9.025, 7.204, 10.203], [8.092, 8.083, 7.693], [0.276, 3.014, 8.979], [7.675, 2.921, 14.52], [3.524, 4.917, 7.718], [3.116, 3.634, 6.774], [1.575, 10.25, 9.991], [4.098, 6.416, 5.227], [4.954, 3.402, 11.315], [0.769, 2.7, 5.798], [1.62, 10.139, 13.458], [2.774, 8.664, 6.197], [2.64, 6.227, 7.36], [7.726, 1.645, 9.582], [5.498, 5.743, 5.859], [8.171, 4.922, 11.349], [1.29, 6.825, 5.271], [4.812, 10.078, 5.791], [4.238, 9.869, 10.698], [5.353, 6.85, 11.972], [0.464, 4.479, 9.573], [3.131, 1.705, 10.264], [6.309, 0.128, 5.985], [5.06, 5.32, 7.365], [10.58, 4.846, 15.881], [3.747, 6.853, 11.676], [3.552, 4.278, 9.233], [6.863, 2.955, 7.428], [2.055, 2.389, 6.754], [5.16, 2.097, 9.041], [2.388, 8.955, 12.611], [10.346, 6.828, 7.612], [1.585, 2.335, 8.312], [8.13, 5.674, 8.706], [9.425, 10.348, 10.693], [8.046, 0.717, 10.88], [8.151, 1.765, 12.124], [6.619, 6.899, 5.803], [0.397, 0.545, 10.782], [0.041, 2.046, 10.268], [5.65, 8.385, 12.486], [3.594, 10.123, 8.226], [2.75, 7.057, 5.966], [5.68, 4.192, 15.836], [6.269, 6.586, 10.624], [6.832, 10.163, 10.984], [6.418, 1.572, 5.226], [9.166, 7.465, 5.371], [8.038, 5.247, 15.53], [3.431, 10.082, 6.619], [10.021, 4.987, 5.86], [7.791, 7.989, 6.086], [2.642, 0.963, 6.256], [6.151, 4.342, 5.252], [6.517, 0.387, 7.57], [2.515, 7.337, 12.658], [10.908, 9.353, 14.176], [3.169, 0.138, 9.742], [4.167, 2.949, 9.996], [9.66, 3.036, 7.781], [7.748, 6.049, 10.265], [9.029, 7.041, 8.532], [10.364, 6.546, 6.001], [6.956, 3.012, 5.795], [6.589, 1.735, 8.455], [8.534, 3.008, 5.398], [9.867, 3.431, 6.206], [5.748, 5.755, 13.106], [5.442, 9.897, 11.786], [7.341, 9.453, 5.532], [6.086, 7.877, 23.35], [8.479, 9.626, 21.343], [3.279, 0.876, 23.298], [5.641, 4.45, 18.09], [5.758, 2.627, 21.539], [9.896, 0.873, 21.828], [6.086, 0.877, 23.35], [3.229, 9.628, 21.341], [9.532, 9.552, 15.542], [8.031, 10.164, 14.552], [1.912, 4.276, 19.475], [3.048, 2.587, 19.255], [0.522, 4.32, 18.053], [7.23, 9.626, 22.928], [1.545, 9.687, 17.654], [8.356, 2.726, 19.228], [4.644, 7.877, 21.824], [1.913, 7.884, 19.534], [2.892, 9.641, 19.245], [10.274, 0.924, 15.833], [9.7, 7.451, 15.787], [5.758, 6.126, 21.538], [3.228, 2.628, 21.341], [0.837, 0.874, 23.354], [3.228, 6.13, 21.341], [0.1, 3.81, 13.106], [8.527, 4.378, 23.302], [8.117, 6.196, 19.334], [1.982, 6.124, 22.928], [6.086, 4.378, 23.352], [0.507, 9.625, 21.54], [4.408, 7.76, 19.62], [7.231, 6.126, 22.929], [1.982, 2.624, 22.928], [0.782, 0.655, 12.381], [7.231, 2.626, 22.929], [0.836, 4.375, 23.356], [3.277, 4.377, 23.297], [6.829, 9.62, 17.581], [4.285, 6.021, 17.571], [8.478, 2.628, 21.344], [5.629, 7.921, 17.908], [1.843, 0.954, 19.413], [3.278, 7.877, 23.3], [9.894, 7.874, 21.829], [4.645, 4.378, 21.824], [4.374, 0.874, 19.694], [9.688, 4.411, 19.71], [9.806, 2.676, 17.855], [2.996, 6.148, 19.218], [0.506, 6.125, 21.542], [5.301, 0.957, 15.965], [7.079, 7.977, 19.445], [9.553, 7.867, 19.68], [0.506, 2.625, 21.544], [5.544, 0.714, 17.945], [4.392, 4.431, 19.693], [4.521, 2.632, 17.814], [0.838, 7.874, 23.353], [1.983, 9.623, 22.928], [9.894, 4.374, 21.829], [6.756, 6.157, 17.8], [8.528, 7.877, 23.303], [8.528, 0.875, 23.301], [9.641, 0.824, 19.638], [8.21, 9.682, 19.199], [4.646, 0.878, 21.826], [0.392, 0.898, 17.901], [5.757, 9.628, 21.538], [1.826, 2.585, 17.429], [8.478, 6.129, 21.344], [7.095, 4.344, 19.54], [9.611, 1.919, 13.875], [1.434, 5.085, 14.267], [3.401, 2.154, 15.668], [2.484, 0.61, 14.38], [2.814, 6.844, 14.185], [1.198, 6.412, 12.341], [1.569, 6.069, 17.743], [7.153, 1.066, 19.161], [3.1, 4.125, 14.855], [5.3, 0.349, 13.05], [4.3, 9.614, 17.829], [10.39, 5.06, 11.425], [7.344, 3.213, 17.312], [0.429, 7.869, 18.049], [4.618, 6.047, 15.192], [5.488, 7.97, 15.825], [9.423, 5.914, 17.772], [5.961, 9.846, 14.815], [6.686, 3.6, 12.487], [9.501, 9.65, 17.628]]}, "run_times": ["melt and quench of 2 cells with the learned potential PET-MAD, 64 runs (164 atoms): 2,868 to 4,470 s each on 4 vCPUs (AMD EPYC, Intel Xeon).", "r²SCAN relaxation in VASP, 128 runs (164 atoms): 917 to 5,126 s each on 16 vCPUs (AMD EPYC, Intel Xeon).", "HSE06 single point in VASP, 4 runs (164 atoms): 1,371 to 2,022 s each on 16 vCPUs (AMD EPYC, Intel Xeon)."]}